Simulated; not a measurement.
{"step": "COOH* → CO2* + H*", "face": "RuAl(110)", "about": "Part of a network of reactions for the thermal atomic layer deposition of RuAl on itself. The slab was cut from the crystal at rev-vdW-DF2's lattice (a = 2.993 Å), and is 6.3 Å thick, with its lowest 50% of atoms held and Al and Ru outermost. In rev-vdW-DF2 its surface energy is 42% above that of the lowest face that was tried, (100), at chemical potentials midway between those of the film's equilibria with its two neighbouring solids. In rev-vdW-DF2's tests of this slab with Cl, CO and an adatom, a finer k-mesh than the energies' moved an energy of adsorption by up to 0.007 eV (0.4%), a wider cell (where the site was the same) by 0.01 eV (0.6%), and more held layers by 0.05 eV (2.7%), where the percentages are of those energies' mean size. The clean slab has no moment in rev-vdW-DF2, but r²SCAN+rVV10 has a magnetic state that is 1 meV an atom lower, which isn't used.", "method": "Plane-wave PAW DFT in our DFT code. rev-vdW-DF2 made the structures and vibrations, from starts that learned potentials proposed, and r²SCAN+rVV10, optB88-vdW and RPBE are single points on those structures. optB88-vdW is close kin to rev-vdW-DF2, so their agreement shows little, and RPBE has no dispersion, so it binds large fragments too weakly. A star marks what is adsorbed. Each fragment is alone in its cell on a clean face, where a film that grows is crowded and rough. Energies are electronic, with no zero-point energy unless they say so. The slab is Al32Ru32, with its lowest 32 atoms held, in a cell of 1.01 nm² by 22.5 Å, with a dipole correction. Its k-mesh is 2×2 shifted for structures and 3×3 for energies, which are extrapolated from a Gaussian smearing of 0.2 eV. Each energy had a search for lower electronic states. rev-vdW-DF2's also tested for a magnet, and the other methods have spin only where it found one. Wavenumbers are with the slab held still, so by the reduced mass the stretch of a bond to one of its atoms is too low, by up to about half where that atom is much the lighter. Reactants and products are each at their lowest found, and apart, from runs that aren't among those timed here. Atoms count as bonded within 1.22 times the sum of their covalent radii plus 0.1 Å, and hollows of different stacking aren't told apart.", "search": "The learned potential PET-MAD began 18 scans and 40 guesses with the bonds half made, and refined the lowest, which it also tried at 24 other places. Another learned potential climbed from 32 copies of the lowest tops. DFT tried 3 of the lowest paths, and a lower one may exist. Moves between sites and conformers are taken to be faster than the step. One calculator jumped between all these structures, which is the likely cause of any warning on its trajectory's energy.", "known_errors": ["Against 15 barriers of small molecules on Ru, Rh, Ir and NiAl, derived from measurements (three are those of functionals that match molecular beams, one of them RPBE), the mean absolute error was 0.41 eV (46% of the mean size) in rev-vdW-DF2, 0.50 (55%) in r²SCAN+rVV10, 0.35 (39%) in optB88-vdW and 0.16 (18%) in RPBE. On average rev-vdW-DF2 put the 7 from the gas 0.56 eV (77%) too low, the 5 splittings on the surface 0.29 eV (31%) too low and the 3 recombinations 0.28 eV (22%) too high. In rev-vdW-DF2, 29 differences between them of over 0.2 eV (0.87 on average) were 58% off, and 86% had the right sign. So rev-vdW-DF2 missed our pass mark (0.2 eV and 25%, with differences under 50% off and 85% right in sign). RPBE met it. Trends between faces are barely tested. No measured case had a halogen, a precursor or a large ligand, or was on Mo or a silicide.", "A random 162 steps were searched again on PET-MAD alone, about three times as hard and from another seed. In rev-vdW-DF2 its top was over 0.1 eV lower (about 14% of a typical barrier) in 24, and that much higher in 11. Only 10 of the lower ones were converged saddles that lead to the products, and those were at most 0.5 eV lower.", "As a test of the program alone, VASP made r²SCAN+rVV10 single points on the same structures for 1099 steps of smaller fragments without spin. Its barriers differed from our DFT code's by a mean 0.004 eV (0.6% of their mean size), and by at most 0.03."], "outcome": "The top is a saddle that was converged on DFT's forces, with a negative curvature along its mode. DFT relaxations from its two sides gave the structures before and after it. Those could stop at 0.05 eV/Å, so either may be a shelf and no true minimum.", "top_above_the_reactants_eV": {"rev-vdW-DF2": 0.95, "r²SCAN+rVV10": 1.02, "optB88-vdW": 0.99, "RPBE": 0.99, "range": "0.07 eV, 7% of their mean size (0.07 eV without RPBE)"}, "reaction_energy_eV": {"rev-vdW-DF2": -0.28, "r²SCAN+rVV10": -0.37, "optB88-vdW": -0.29, "RPBE": -0.15, "range": "0.22 eV, 81% of their mean size (0.09 eV without RPBE)", "signs": "agree"}, "rates": {"about": "By transition-state theory, at kT/h over the highest in free energy of the top and the two sides, with no tunnelling, diffusion or count of equivalent paths. Where two fragments meet, a constant is per site, and is to be multiplied by both coverages. The adsorbate's atoms vibrate harmonically on a rigid slab, with imaginary modes and those under 50 cm⁻¹ raised to that, which understates the entropy of what is loosely bound.", "°C": [200, 300, 400], "forward": {"rev-vdW-DF2_zero_point_change_to_the_top_eV": -0.21, "rev-vdW-DF2_prefactor_over_the_top_at_300_°C_per_s": "1.1e+13", "log10_rate_constant_per_s": {"rev-vdW-DF2": [5.1, 6.5, 7.6], "r²SCAN+rVV10": [4.3, 5.9, 7.0], "optB88-vdW": [4.7, 6.2, 7.3], "RPBE": [4.7, 6.2, 7.3], "range": [0.8, 0.6, 0.6], "range_without_RPBE": [0.8, 0.6, 0.6]}}, "backward": {"rev-vdW-DF2_zero_point_change_to_the_top_eV": -0.05, "rev-vdW-DF2_prefactor_over_the_top_at_300_°C_per_s": "1.0e+13", "log10_rate_constant_per_s": {"rev-vdW-DF2": [0.4, 2.7, 4.2], "r²SCAN+rVV10": [-1.3, 1.2, 3.0], "optB88-vdW": [-0.1, 2.2, 3.8], "RPBE": [1.3, 3.4, 4.9], "range": [2.6, 2.2, 1.9], "range_without_RPBE": [1.7, 1.5, 1.2]}}}, "in_rev-vdW-DF2": {"apart": {"COOH*": "O to 1 Ru; C to 1 Ru", "H*": "H to 2 Ru", "CO2*": "O to 1 Al and 1 Ru; C to 1 Al and 1 Ru"}, "along_the_path": {"before": {"eV_against_the_top_on_the_structures_mesh": -0.94, "parting_O3–H4_Å": 0.98, "bonded": "O to 1 Ru; C to 1 Ru"}, "top": {"eV_against_the_top_on_the_structures_mesh": 0.0, "parting_O3–H4_Å": 1.42, "bonded": "O to 1 Ru; C to 1 Ru; H to 1 Ru"}, "after": {"eV_against_the_top_on_the_structures_mesh": -1.0, "parting_O3–H4_Å": 2.5, "bonded": "O to 1 Ru; C to 1 Ru; H to 2 Ru"}}, "at_the_top": {"bonds_to_the_slab_Å": {"O1–Ru(s)": [2.19], "C2–Ru(s)": [2.01], "H4–Ru(s)": [1.88]}, "own_bonds_Å": {"O1–C2": 1.26, "C2–O3": 1.29}, "bader_charge_e": -0.59, "bader_charges_e": {"O1": -1.09, "C2": 1.33, "O3": -0.99, "H4": 0.17}, "work_function_eV": {"clean": 4.91, "with_it": 5.46}, "d_band_centre_of_the_bonded_atoms_when_clean_eV": -0.83, "largest_move_of_a_slab_atom_Å": 0.14, "wavenumbers_cm-1": "1429i 66 111 155 273 325 478 587 716 1142 1208 1469", "structure_Å": "O1 0.00 0.00 2.13; C2 -0.71 -1.01 1.86; O3 -1.29 -1.82 2.68; H4 -1.84 -2.60 1.64; Ru(s) 0.49 0.69 0.11; Ru(s) -1.24 -1.75 0.07"}}, "run_times": ["a search for a fragment's poses with the learned potential PET-MAD (68 atoms): 362 s on 16 vCPUs (AMD EPYC).", "a search for a step's saddles with the learned potential PET-MAD (68 atoms): 329 s on 16 vCPUs (Intel Xeon).", "rev-vdW-DF2 search for a saddle and its ends in our DFT code, with the learned potential PET-MAD choosing the steps, 2 runs (68 atoms): 437 to 692 s each on 16 vCPUs (AMD EPYC, Intel Xeon).", "rev-vdW-DF2 relaxation of a slab in our DFT code (64 atoms): 22 s on 16 vCPUs (AMD EPYC).", "rev-vdW-DF2 single point on a slab in our DFT code, with a search for lower electronic states, 3 runs (64 to 68 atoms): 40 to 566 s each on 16 vCPUs (AMD EPYC, Intel Xeon).", "r²SCAN+rVV10 single point on a slab in our DFT code, with a search for lower electronic states, 2 runs (64 to 68 atoms): 60 to 80 s each on 16 vCPUs (AMD EPYC).", "optB88-vdW single point on a slab in our DFT code, with a search for lower electronic states, 2 runs (64 to 68 atoms): 60 to 61 s each on 16 vCPUs (Intel Xeon).", "RPBE single point on a slab in our DFT code, with a search for lower electronic states, 2 runs (64 to 68 atoms): 22 to 49 s each on 16 vCPUs (Intel Xeon).", "searches for saddles and their ends with a learned potential, and not DFT (68 atoms): 11 s on one shared H100.", "rev-vdW-DF2 force constants of an adsorbate by finite differences in our DFT code (68 atoms): 411 s on 16 vCPUs (Intel Xeon)."]}